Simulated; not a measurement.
{"formula": "ZnAl4S7", "space_group": "Pmn2_1", "property": "spin–orbit splittings at the band edges", "method": {"name": "r²SCAN with spin–orbit coupling", "program": "dft", "known_error": "In our tests on 11 semiconductors with no atom heavier than tellurium, r²SCAN's split-off energies were typically 5% under the measured ones (in Carrier and Wei, arXiv:cond-mat/0403409), while its gaps are usually too narrow, and its spin splittings have had only one test against measurement (Sakano et al., arXiv:1205.3005)."}, "notes": ["The bands, and so the gap, were made self-consistent with spin–orbit coupling, with no atom moved.", "Coordinates of k are in the reciprocal axes of the conventional cell.", "The remaining notes are on the crystal's structure and ground state.", "The gap in r²SCAN+rVV10 is typically 20 to 30% too narrow, by our tests."], "values": {"r²SCAN_gap_without_the_coupling_eV": 3.55, "r²SCAN_gap_with_the_coupling_eV": 3.55, "valence_top_at": "zone-boundary point k = (0, 0.5, 0)", "conduction_bottom_at": "near k = (0, 0.5, 0.35)", "valence_spin_splitting_meV": 0, "valence_spin_splitting_coefficient_α_eV_Å": "under 0.05", "conduction_spin_splitting_meV": 0}, "structure": {"cell": {"a": 14.886, "b": 6.386, "c": 6.079}, "sites": [["Zn", "2a", 0, 0.2528, 0], ["Al", "4b", 0.1247, 0.3486, 0.4617], ["Al", "4b", 0.2431, 0.8255, 0.4611], ["S", "2a", 0, 0.166, 0.3577], ["S", "4b", 0.1219, 0.6708, 0.3404], ["S", "4b", 0.1299, 0.3292, 0.8344], ["S", "4b", 0.2473, 0.1646, 0.3388]], "relaxed_in": "r²SCAN+rVV10", "starting_structure": "a calculated one from the Materials Project"}, "ground_state": {"method": "r²SCAN+rVV10", "program": "dft", "energy_above_hull_meV_per_atom": 102, "magnetic_order": "none"}, "notes_on_the_results": {"notes": ["Without the coupling, neither edge is a threefold level that lies clear of the other bands, so no split-off energy is given.", "Spins at the valence edge: the band's two branches lie within 1 meV of each other. Near the zone-boundary point k = (0, 0.5, 0) they have no splitting that is linear in k, or one with a coefficient under 0.05 eV Å. The fit gives about 0.020, which is too small to be resolved here.", "Spins at the conduction edge: the band's two branches lie within 1 meV of each other. The edge lies 0.151 Å⁻¹ from the zone-boundary point k = (0, 0.5, 0.5), where time reversal makes them meet, and 191 meV lower than the band there. That is more than the splitting, so the edge has been moved by something else, and no linear coefficient describes it."]}, "run_times": {"this_property": ["r²SCAN single point (24 atoms, 18 k-points): 14 s on 4 vCPUs (Intel Xeon 6975P-C).", "r²SCAN single point (24 atoms, 72 k-points): 23 s on 16 vCPUs (AMD EPYC).", "r²SCAN single point with band energies, 3 runs (24 atoms, 18 k-points): from 61 s (bands at 20 k-points) to 2.8 min (bands at 39 k-points) on 4 vCPUs, summing to 4.9 min.", "r²SCAN+SOC single point with band energies (24 atoms, 18 k-points, with a search for the band edges over many further k-points): 2.6 min on 16 vCPUs (AMD EPYC).", "Together these used 69 vCPU-minutes."]}}